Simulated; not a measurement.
{"formula": "Ca2AgZn3", "space_group": "Fmmm", "property": "orbital make-up of the electronic states", "method": {"name": "r²SCAN, with Löwdin's projections of the states", "program": "our DFT code", "known_error": "In our tests on 61 crystals, our DFT code and VASP agreed within 0.05 eV on a centre and 1 point on a share nine times in ten, but another choice of orbitals often changes a share by 10 to 60% of itself, and typically moves a centre by 0.1 eV, or by 0.3 for an early metal's d and 0.7 for a metal's p."}, "notes": ["Our DFT code projects the states on free atoms' orbitals, made orthogonal by Löwdin's method, and our own script averages over energy, so counts and shares are approximate.", "A shell's centre is the mean energy of the middle 80% of its filled states, over all its element's atoms, and its marks are the means around their 10% and 90% points. Its count includes its share of the bonds, so a formally empty shell has one too.", "In our tests against measurement (in arXiv:1505.05245 and arXiv:2007.11150), r²SCAN put the d states of Zn and Cd 1.6 to 3.2 eV too high.", "Energies are from the Fermi level, and states are counted down to −12 eV, or −17 for Zn 3d. A shell may have gaps between its marks, so its centre is a mean and needn't be a level. Weight in a distant band can pull a mark far out, and the centre too.", "Densities of states are of both spins, and are converged to about 5%, except beside narrow peaks and in dips. Those at the Fermi level are averaged over about 0.1 eV, so beside a steep edge they take in its tail.", "The empty d shell of Ca is projected on for the shares, and not for the counts.", "The d shell of Ca is wide enough to take in part of the neighbours' states, so its weight at the Fermi level can be too high."], "caution": "Some of these results are doubtful; see the notes after them.", "values": {"filled_shells": {"Ag 4d": {"electrons_per_atom": 9.9, "centre_eV": -5.1, "lower_mark_eV": -5.8, "upper_mark_eV": -4.6}, "Zn 3d": {"electrons_per_atom": 10.0, "centre_eV": -7.38, "lower_mark_eV": -7.7, "upper_mark_eV": -7.0}}, "states_at_the_fermi_level_per_eV_per_atom": 0.45, "mean_states_per_eV_per_atom_in_ranges_from_the_fermi_level": {"−1.5 to 0 eV": 0.41, "−0.3 to 0 eV": 0.51, "0 to 0.3 eV": 0.56, "0 to 1.5 eV": 0.51}, "shares_at_the_fermi_level_percent": {"Ca 3d": 38, "Ag 4d": 1, "Zn 3d": 1, "the rest": 61}, "states_at_the_fermi_level_per_eV_per_atom_of_its_element": {"Ca 3d": 0.51, "Ag 4d": 0.027, "Zn 3d": 0.005}}, "structure": {"cell": {"a": 7.617, "b": 8.961, "c": 15.532}, "sites": [["Ca", "8f", 0.25, 0.25, 0.25], ["Ca", "8g", 0.2451, 0, 0], ["Ag", "8i", 0, 0, 0.167], ["Zn", "8i", 0, 0, 0.3366], ["Zn", "16m", 0, 0.245, 0.4182]], "relaxed_in": "r²SCAN", "starting_structure": "a calculated one from the Alexandria database"}, "ground_state": {"method": "r²SCAN", "program": "our DFT code", "energy_above_hull_meV_per_atom": 28, "magnetic_order": "none"}, "notes_on_the_results": {"notes": ["Within 1.5 eV of the Fermi level the density of states, per eV and atom and averaged over about 0.1 eV, is highest (0.70) at +0.30 eV. Within 1.5 eV of the Fermi level it is lowest (0.26) at −1.45 eV.", "The rest of the states lies in shells that aren't named, such as most elements' outer s, or in no orbital, as between the atoms. At the Fermi level it is so large that the named shells are a poor description. Most metals' empty p shells aren't projected on, so their neighbours' counts and shares take in part of that weight.", "The remaining notes are on the crystal's structure and ground state.", "Another structure of this formula, one from the Materials Project in space group Cm, lies 27 meV per atom below the crystal."]}, "run_times": {"this_property": ["Our DFT code, r²SCAN single point with density of states, 2 runs (12 atoms, 7×7×7 k-mesh, 12×12×12 k-mesh for the density of states): 37 to 44 s each on 16 vCPUs (AMD EPYC).", "Of these, the runs added for the analysis of the shells (methods run: r²SCAN) used 9.9 vCPU-minutes.", "Of these, the runs added for the analysis of the Fermi level (methods run: r²SCAN) used 12 vCPU-minutes.", "A calculation may also rest on runs that weren't added for it."]}}